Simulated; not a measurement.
{"formula": "C14H12N2O4Pb", "space_group": "P-1", "property": "relaxed structure and formation energy", "method": {"name": "r²SCAN+rVV10", "program": "dft", "known_error": "On molecular and organic crystals with hydrogen in our tests, none with a Hubbard U, it put 14 formation energies 0.1 eV per atom below their measured enthalpies, and made volumes 5% too small, on average. Its competing phases and elements may have used any of our builds. Put on one zero, their energies agreed within 0.13 meV per atom in nine of ten, but about one magnetic run in fifty ended in another state."}, "notes": ["The values with spin–orbit coupling rest on a further run, with no atom moved. All the others leave it out.", "The hull is built from a list of measured and predicted phases of these elements, in the same method. Most of those were relaxed by a learned potential and then loosely by DFT, which in a few left the potential's cell as it was.", "Without spin–orbit coupling, which lowers free atoms of Tl, Pb, Bi and Po, the cohesive energy is too high.", "The formation energy leaves out zero-point energy, which matters with so much hydrogen, and in our tests those of compounds rich in N–H bonds lay 0.06 to 0.19 eV per atom below their measured enthalpies.", "An organic compound can lie far above the hull and still keep, since its bonds change only over high barriers.", "The groups are judged by their atoms' distances, and leave out bonds to metals.", "A label such as N1 counts that element's sites, in the structure's order.", "The formation energy is relative to N₂ molecules, H₂ molecules, fcc Pb, graphite and O₂ molecules.", "Our list of phases has no other structure of this formula, so none was compared.", "The gap in r²SCAN+rVV10 is typically 20 to 30% too narrow, by our tests."], "structure": {"cell": {"a": 6.601, "b": 7.775, "c": 13.705, "alpha": 75.46, "beta": 88.45, "gamma": 71.27}, "sites": [["N", "2i", 0.0704, 0.2442, 0.1013], ["N", "2i", 0.3425, 0.9262, 0.5977], ["H", "2i", -0.0137, 0.3529, 0.1308], ["H", "2i", -0.0119, 0.2566, 0.0366], ["H", "2i", 0.094, 0.1711, 0.3026], ["H", "2i", 0.1567, 0.9208, 0.054], ["H", "2i", 0.1901, 0.856, 0.4214], ["H", "2i", 0.1923, 0.564, 0.5128], ["H", "2i", 0.2111, 0.5698, 0.6928], ["H", "2i", 0.2526, 0.2666, 0.4664], ["H", "2i", 0.286, 0.5698, 0.3557], ["H", "2i", 0.3326, -0.0249, 0.7797], ["H", "2i", 0.3821, 0.9207, 0.5267], ["H", "2i", 0.4303, 0.811, 0.6508], ["Pb", "2i", 0.4327, 0.2648, 0.0504], ["C", "2i", 0.1172, 0.0655, 0.1708], ["C", "2i", 0.1297, 0.0466, 0.2745], ["C", "2i", 0.1655, 0.9056, 0.1346], ["C", "2i", 0.1876, 0.8687, 0.3408], ["C", "2i", 0.2273, 0.7278, 0.2013], ["C", "2i", 0.2269, 0.4347, 0.5719], ["C", "2i", 0.2329, 0.4398, 0.6721], ["C", "2i", 0.2381, 0.7092, 0.3051], ["C", "2i", 0.2627, 0.2662, 0.5455], ["C", "2i", 0.272, 0.272, 0.7472], ["C", "2i", 0.2851, 0.5581, 0.1611], ["C", "2i", 0.2843, 0.2698, 0.8555], ["C", "2i", 0.3081, 0.0966, 0.6203], ["C", "2i", 0.308, 0.1037, 0.7212], ["O", "2i", 0.2658, 0.4218, 0.8799], ["O", "2i", 0.2702, 0.5868, 0.0641], ["O", "2i", 0.3208, 0.1165, 0.9224], ["O", "2i", 0.3455, 0.3968, 0.2192]], "relaxed_in": "r²SCAN+rVV10", "before_relaxation": {"source": "a measured one from the Crystallography Open Database", "space_group": "P-1", "cell": {"a": 6.861, "b": 7.894, "c": 13.902, "alpha": 76.03, "beta": 88.1, "gamma": 70.15}, "sites": [["N", "2i", 0.073, 0.2459, 0.0976], ["N", "2i", 0.345, 0.945, 0.5946], ["H", "2i", 0.0478, 0.3443, 0.1191], ["H", "2i", 0.0673, 0.2544, 0.0349], ["H", "2i", 0.1017, 0.1564, 0.2931], ["H", "2i", 0.1539, 0.9231, 0.0632], ["H", "2i", 0.195, 0.864, 0.4025], ["H", "2i", 0.2061, 0.562, 0.5327], ["H", "2i", 0.2075, 0.553, 0.7009], ["H", "2i", 0.2673, 0.2914, 0.4826], ["H", "2i", 0.276, 0.5994, 0.3405], ["H", "2i", 0.3263, 0.008, 0.7669], ["H", "2i", 0.345, 0.9414, 0.5334], ["H", "2i", 0.3689, 0.8451, 0.6408], ["Pb", "2i", 0.4228, 0.2694, 0.0496], ["C", "2i", 0.1251, 0.0654, 0.1674], ["C", "2i", 0.1332, 0.0505, 0.269], ["C", "2i", 0.165, 0.9092, 0.1314], ["C", "2i", 0.1887, 0.8757, 0.3344], ["C", "2i", 0.2204, 0.7349, 0.1927], ["C", "2i", 0.232, 0.45, 0.5797], ["C", "2i", 0.234, 0.444, 0.6801], ["C", "2i", 0.2354, 0.7166, 0.2971], ["C", "2i", 0.267, 0.288, 0.55], ["C", "2i", 0.2747, 0.2791, 0.7479], ["C", "2i", 0.278, 0.5662, 0.1556], ["C", "2i", 0.2859, 0.2714, 0.8565], ["C", "2i", 0.304, 0.117, 0.6195], ["C", "2i", 0.3049, 0.1183, 0.7189], ["O", "2i", 0.2658, 0.4175, 0.8841], ["O", "2i", 0.2771, 0.5859, 0.062], ["O", "2i", 0.3251, 0.1177, 0.9183], ["O", "2i", 0.3305, 0.4088, 0.2133]]}}, "values": {"formation_energy_eV_per_atom": -0.319, "energy_above_hull_meV_per_atom": 144, "cohesive_energy_eV_per_atom": 5.17, "band_gap_eV": 2.76, "gap_is_direct": false, "least_direct_gap_eV": 2.82, "density_g_per_cm3": 2.47, "volume_Å3_per_atom": 9.75, "magnetic_order": "none", "formation_energy_with_spin_orbit_eV_per_atom": -0.31, "band_gap_with_spin_orbit_eV": 2.72, "least_direct_gap_with_spin_orbit_eV": 2.79, "covalent_groups_of_non_metals_per_formula_unit": {"C7H6NO2": 2}, "dimensions_of_bonding": 1, "is_polar": false, "nearest_neighbours_Å": {"N–H": 1.01, "H–C": 1.08, "C–O": 1.25, "N–C": 1.38, "C–C": 1.39, "Pb–O": 2.44}, "neighbours": {"N1": "2 H at 1.02 Å (107° apart), 1 C at 1.42 Å and 1 Pb at 2.52 Å (C–N–Pb 104°)", "N2": "2 H at 1.01 Å (113° apart) and 1 C at 1.38 Å", "H1": "1 N at 1.02 Å, facing 1 O at 1.97 Å (N–H···O 148°)", "H2": "1 N at 1.02 Å, facing 1 O at 2.06 Å (N–H···O 147°)", "H3, H4, H5, H6, H7, H8, H9 and H10": "1 C at 1.08 to 1.09 Å", "H11": "1 N at 1.01 Å, facing 1 N at 2.80 Å (N–H···N 130°, beyond van der Waals contact)", "H12": "1 N at 1.01 Å, facing 1 O at 2.27 Å (N–H···O 167°)", "Pb": "6 O at 2.44 to 2.83 Å and 1 N at 2.52 Å", "C1 and C13": "2 C at 1.39 to 1.40 Å and 1 N at 1.38 to 1.42 Å", "C2, C3, C4, C6, C7, C8, C9 and C14": "1 H at 1.08 to 1.09 Å and 2 C at 1.39 to 1.40 Å (C–C–C 119 to 121°)", "C5 and C10": "3 C at 1.39 to 1.49 Å", "C11 and C12": "2 O at 1.25 to 1.29 Å (121 to 122° apart) and 1 C at 1.48 to 1.49 Å", "O1 and O4": "1 C at 1.25 to 1.28 Å and 1 Pb at 2.45 to 2.73 Å (C–O–Pb 87 to 95°)", "O2": "1 C at 1.29 Å and 2 Pb at 2.44 and 2.83 Å", "O3": "1 C at 1.26 Å and 2 Pb at 2.57 and 2.82 Å"}, "shortest_distances_of_other_pairs_Å": {"Pb–C": 2.86, "Pb–Pb": 3.94}, "lowest_mixture_of_other_formulas": [{"formula": "NH3·H2O", "space_group": "Pbca", "share_of_atoms": 0.424, "formation_energy_eV_per_atom": -0.675}, {"formula": "C", "share_of_atoms": 0.398}, {"formula": "Pb3(CO3)2(OH)2", "space_group": "C2", "share_of_atoms": 0.114, "formation_energy_eV_per_atom": -1.428, "structure_is_from": "our own calculations"}, {"formula": "CH4", "space_group": "I-43m", "share_of_atoms": 0.057, "formation_energy_eV_per_atom": -0.258, "structure_is_from": "the Materials Project"}, {"formula": "Pb", "share_of_atoms": 0.008}], "energy_above_that_mixture_meV_per_atom": 144}, "measured": ["Measured at 295 K: a = 6.861 Å, b = 7.894 Å, c = 13.902 Å, α = 76.03°, β = 88.10° and γ = 70.15° (Shen and Lush, Acta Crystallographica E, 2010; COD 2227940). The relaxed volume is 6.2% smaller. In the measured cell, the relaxed fractional coordinates put every atom but H within 0.21 Å of its measured place, and every H within 0.54 Å. A measured place of H is often rough, above all where it was found with X-rays, which hardly see H and put it too near the atom that it is bonded to."], "notes_on_the_results": {"notes": ["DFT reaches this structure both by itself and after a learned potential has taken the relaxation's first steps. No distortion of lower symmetry was looked for, except any that an order of spins or orbitals brings, so the crystal may be unstable against one.", "Its volume ends 6% smaller than in the measured structure from which it began. The calculation leaves out thermal and zero-point expansion.", "Through its 1 N and 6 O, Pb shares edges with 2 Pb. That count leaves out C.", "The strongest bonds, judged by their lengths, form chains, and the shortest contact between those is H–O at 1.97 Å. Between atoms other than H it is Pb–O at 2.82 Å.", "No moments survive from a start with parallel spins.", "The band gap is indirect, from Γ to the zone-boundary point k = (0, 0.5, 0.5). The least direct gap lies at a point near k = (−0.03, 0.17, 0.25). Here k is in the reciprocal axes of the conventional cell."]}, "run_times": {"relaxation_and_ground_state": ["The learned potential PET-MAD, first guess at the structure, which DFT may not use (66 atoms): 69 s on 4 vCPUs (AMD EPYC).", "r²SCAN+rVV10 single point, 3 runs (66 atoms): from 9 s (12 k-points) to 21 s (18 k-points, spin-polarised) on 16 vCPUs (AMD EPYC), summing to 50 s.", "r²SCAN+rVV10 relaxation, 4 runs (66 atoms): from 15 s (18 k-points, 2 steps) to 45 s (18 k-points, 13 steps) on 16 vCPUs (AMD EPYC), summing to 2.4 min.", "r²SCAN+rVV10 single point with band energies, 3 runs (66 atoms, 18 k-points): from 31 s (bands at 88 k-points) to 46 s (bands at 52 k-points) on 16 vCPUs, summing to 1.9 min.", "r²SCAN+rVV10+SOC single point with band energies (66 atoms, 12 k-points, bands at 13 k-points): 37 s on 16 vCPUs (AMD EPYC).", "Together these used 97 vCPU-minutes."]}}